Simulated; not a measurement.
{"formula": "CaV(BO3)2", "space_group": "P-1", "property": "band gap and magnetic moments under pressure", "method": {"name": "r²SCAN+U (U = 1 eV on V), from cells of slightly less and more volume with the shape and atoms relaxed, at 0 K", "program": "dft", "known_error": "In our tests of r²SCAN on nine mostly stiff crystals without moments, the gap's dE/d ln V was on average 1.0 eV from the measured one and its dE/dP 7 meV per GPa, though a soft crystal's error per GPa can be many times that, and those tests say nothing of a magnet's slopes."}, "notes": ["The remaining notes are on the crystal's structure and ground state.", "r²SCAN+U can choose the wrong magnetic order, or give one to a crystal that really has none.", "A U can give moments to a compound with one d electron that really has none, as it does the metal SrVO₃, and VO₂, whose ions really pair."], "caution": "Some of these results are doubtful; see the notes after them.", "values": {"gap_slope_with_pressure_meV_per_GPa": -2.8, "gap_slope_with_log_volume_eV": 0.35, "least_direct_gap_slope_with_log_volume_eV": -0.13, "log_moment_slope_with_log_volume": 0.42, "hydrostatic_bulk_modulus_GPa": 125}, "structure": {"cell": {"a": 4.742, "b": 4.759, "c": 5.856, "alpha": 113.66, "beta": 89.93, "gamma": 119.01}, "sites": [["Ca", "1a", 0, 0, 0], ["V", "1f", 0.5, 0, 0.5], ["B", "2i", 0.2359, 0.4769, 0.7106], ["O", "2i", 0.0677, 0.5632, 0.2795], ["O", "2i", 0.2894, 0.2158, 0.7132], ["O", "2i", 0.4985, 0.2132, 0.2781]], "relaxed_in": "r²SCAN+U (U = 1 eV on V)", "starting_structure": "a calculated one from the Alexandria database"}, "ground_state": {"method": "r²SCAN+U", "program": "dft", "energy_above_hull_meV_per_atom": 38, "band_gap_eV": 1.02, "magnetic_order": "ferromagnetic", "kind_of_order_is_decided_in_this_method": false}, "notes_on_the_results": {"notes": ["With 2% less and more volume (steps of 0.02 in ln V), and the shape and atoms relaxed, in the same magnetic order, the pressure changes by +2.62 and −2.37 GPa, which is a bulk modulus of 125 GPa. Each 1% of volume changes a by 0.20%, b by 0.15% and c by 0.55%, and the angles too.", "The r²SCAN+U gap changes by −5 meV when squeezed and by +8 meV when stretched, so dE/d ln V is 0.35 eV and dE/dP is −2.8 meV per GPa.", "The least direct gap changes by +5 meV when squeezed and by 0 meV when stretched, so its dE/d ln V is −0.13 eV and its dE/dP is 1.0 meV per GPa. The two sides differ, so that slope is rough.", "The integral of the spin density's size, which is 0.12 μB per atom, changes by −0.85% when squeezed and by +0.84% when stretched, so d ln m/d ln V is 0.42. The net moment doesn't change.", "A slope of under 1 eV in the volume is within the method's error, so even its sign is unsure.", "The remaining notes are on the crystal's structure and ground state.", "The magnetic order is undecided, since the lowest states are too close to rank with confidence.", "The gap depends on the order: in r²SCAN+U and on the same k-points, another state, with opposed spins and no net moment, has a gap that is 0.18 eV wider."]}, "run_times": {"this_property": ["r²SCAN+U relaxation in a fixed cell, 9 runs (10 atoms, 432 k-points, spin-polarised): from 17 s (1 step) to 62 s (7 steps) on 16 vCPUs, summing to 7.1 min.", "r²SCAN+U single point with band energies, 3 runs (10 atoms, 432 k-points, bands at 125 k-points, spin-polarised): 16 to 24 s each on 16 vCPUs (AMD EPYC), summing to 63 s.", "Together these used 2.2 vCPU-hours."]}}